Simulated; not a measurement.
{"formula": "K6InO4", "space_group": "P6_3mc", "property": "optical response and colour of a metal", "method": {"name": "r²SCAN", "program": "dft", "known_error": "In our tests on 21 metals, its reflectance near 633 nm missed the measured one by 4 percentage points in the median, but by 19 to 28 in copper, TiN and AuAl₂, and in an earlier test by 38 in VN."}, "notes": ["The spectrum is that of independent particles, without local fields or spin–orbit coupling. The free electrons' damping isn't calculated, but taken as 0.1 eV. The transitions between bands are smeared by 0.1 eV, and their lifetimes, which would smooth peaks and dips, are left out.", "A reflectance is a flat surface's at normal incidence, and the colour is that of its mirror reflection in daylight. They and ε are means over polarisations. The film is free-standing and has that mean ε, and the sunlight is AM1.5G. The sphere is far smaller than the wavelength, and a value for a range is a mean over photon energy. The dip is the lowest clear local minimum from 390 to 750 nm, and its place is only rough.", "The lowest plasmon is taken as the first energy at which ε₁ rises through zero with an ε₂ under 2, or under 5 if that zero is sharp. The strongest peak of energy loss can lie far higher."], "caution": "Some of these results are doubtful; see the notes after them.", "structure": {"cell": {"a": 9.08, "c": 6.563}, "sites": [["K", "6c", 0.1387, 0.8613, 0], ["K", "6c", 0.4604, 0.5396, 0.3306], ["In", "2b", "1/3", "2/3", 0.7359], ["O", "2b", "1/3", "2/3", 0.0555], ["O", "6c", 0.2081, 0.7919, 0.6221]], "relaxed_in": "r²SCAN", "starting_structure": "a calculated one from the Alexandria database"}, "values": {"unscreened_plasma_energy_of_free_electrons_eV": 1.29, "least_unscreened_plasma_energy_over_polarisations_eV": 0.49, "polarisation_of_plasmon_and_onset": "along c", "lowest_plasmon_eV": 1.16, "interband_onset_eV": 3.74, "width_of_clear_window_above_plasmon_eV": 2.58, "reflectance_percent": {"450 nm": 4, "550 nm": 4, "633 nm": 1, "650 nm": 1}, "permittivity_at_633_nm": {"ε1": 1.5, "ε2": 0.29}, "dip_in_reflectance": {"wavelength_nm": 680, "reflectance_percent": 1}, "interband_ε2": {"0.5 eV": 0.23, "0.75 eV": 13, "1 eV": 8.9, "1.25 eV": 2.6, "1.5 eV": 0.81, "2 eV": 0.27, "3 eV": 0.11, "5 eV": 1.2}, "colour_CIELAB": {"L*": 22, "a*": -8, "b*": -4, "C*": 8}, "sunlight_absorbed_by_an_opaque_piece_percent": 78, "daylight_through_a_10_nm_film_percent": 95, "width_of_hyperbolic_range_eV": 0.42, "absorption_of_a_small_sphere_in_water_um2_per_um3": {"400 to 700 nm": 2.8, "700 to 1350 nm": 18}, "mean_interband_ε2_from_800_to_2500_nm": 5.6}, "ground_state": {"method": "r²SCAN", "program": "dft", "energy_above_hull_meV_per_atom": 63, "magnetic_order": "none"}, "notes_on_the_results": {"notes": ["The free electrons' plasma energy is 1.29 eV (0.5 across c and 2.1 along c). The plasmon is given for light polarised along c, where the crystal conducts best. With the transitions between bands, the lowest plasmon lies at 1.16 eV, where that polarisation's ε₁ rises through zero and ε₂, with the free electrons' part, is 1.2. By axis, the lowest plasmons are: 1.64 eV (a zero at 0.12 eV is too damped) across c and 1.16 eV along c.", "Up to 8 eV, the mean ε₂ of the transitions between bands has local peaks of 14 at 0.8 eV, 0.58 at 2.4 eV and 2.1 at 4.7 eV. For light polarised along c, the ε₂ of the transitions between bands first reaches 1 at 3.74 eV. It stays under 1 from the plasmon up to 3.74 eV, which is a clear window of 2.58 eV.", "Between 0.5 and 5 eV, a small sphere of it in water absorbs with its most prominent peak at 1.35 eV, where its cross-section for each volume is 41 μm² per μm³ and ε is −2.5 + 2.0i for the polarisation that absorbs most. The sphere's plasmon needs ε₁ near −3.5 and a small ε₂.", "From 0.3 eV, the lowest energy that is looked at, to 0.72 eV the crystal is hyperbolic: ε₁ is negative for one polarisation and positive for another, and in both larger in size than ε₂. The loss matters least at 0.60 eV, where ε is 18 + 3.9i across c and −8.8 + 2.1i along c. Its upper end is set by the positive ε₁, and just beyond it ε is 16 + 17i across c.", "Its free electrons move almost only along one direction. Such a metal often opens a gap by a Peierls distortion, which needs a larger cell or less symmetry than the relaxation allows.", "The remaining notes are on the crystal's structure and ground state.", "The ground state's Fermi level lies about 1.4 eV above a gap of about 2.2 eV, with 2 electrons between them for every 22 atoms."]}, "run_times": {"this_property": ["r²SCAN single point with independent-particle optics (22 atoms, 175 k-points, 224 bands, k·p interpolation between the k-points): 2.8 min on 4 vCPUs (Intel Xeon)."]}}